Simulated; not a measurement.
{"series": "A molecule breaks one of a surface atom's bonds (the etchant: HF; the proton's relay: none; the atom's end groups: (SH); the atom's bonds to the solid: 3; the kind of bond: an end group's)", "what_changes": "the surface and its site", "about": "These values are gathered from the members' own records, and the series may have further members that aren't given here. A pair of members is compared in the methods that have both. The methods disagree on it if two put it in opposite orders, each by more than any stated margin, and it's otherwise too close to tell if one is within that margin. Signs are counted likewise. A percentage is null where the mean size is within the margin. Agreement between methods doesn't show that they're right.", "quantities": [{"quantity": "the barrier from the lowest earlier minimum on the surface to the saddle, in eV", "methods_and_checks": ["Plane-wave PAW DFT on slabs in VASP 6.6.1, with no zero-point terms. A learned potential proposed the structures, r²SCAN+rVV10 converged them, and any other method is a single point on those. Where 17 saddles from the same search were set against experiments, mostly for small molecules on silicon and metals, r²SCAN+rVV10's energy from the gas was off by 0.38 eV on average (70% of their mean size), and too low in 16. Against seven measured activation energies of eliminations from silanes, halodisilanes and germanes in the gas, r²SCAN+rVV10 with zero-point terms was off by 0.18 eV on average (8%), and missed our mark on the changes between like reactions (0.28 eV off, or about 100% of their mean size). On those molecules ωB97M-V (7%) and CCSD(T) (5%) met our marks. The highest step of one atom's removal didn't predict the measured activation energies of eight whole etches of Si and SiO₂, and missed our mark. Three of those, all by halogens or their atoms, had a stage for which no path to a stable product was found, and the other five were off by 0.8 eV on average (about 80%). These checks, and any counts of repeated searches, are from calculations in our DFT code, another code. The quickest 26 of 28 steps that were searched afresh in both codes had the same sort of outcome, though in one a search found only a part of the path. Their r²SCAN+rVV10 barriers and other energies differed by a mean 0.018 eV (under 2%), and by at most 0.05 eV but for two reaction energies (0.13 and 0.28 eV), whose searches probably found different products. The other 2 weren't compared. RPBE has no dispersion term, so can put a state that dispersion binds, as it does a large adsorbed molecule, far too high. The methods' agreement is therefore also counted without it. A value “on a cluster” is a hybrid's on the slab, corrected to the named method on a cluster that is cut from it, and so isn't independent of that hybrid's."], "members": [{"member": "Ge(100)-(2×1), with one SH and one H on each dimer, and every SH on the same side of the row; site 2; (*Ge)₂(*GeH)Ge(SH); bond to SH", "r²SCAN+rVV10": 1.17, "CCSD(T) on a cluster": 1.47, "HSE06-D3(BJ)": 1.34, "rev-vdW-DF2": 1.03, "RPBE": 1.2, "ωB97M-V on a cluster": 1.33}, {"member": "α-cristobalite SiO₂(101) with 4.9 single silanols per nm²; site 1; (*O)₃Si(SH); bond to SH", "r²SCAN+rVV10": 1.66, "HSE06-D3(BJ)": 1.79, "rev-vdW-DF2": 1.57, "RPBE": 1.63}, {"member": "β-Si₃N₄(0001) with 6.0 NH₂ and 6.0 NH per nm²; site 1; (*N)₂(*NH)Si(SH); bond to SH", "note": "Its own record lists a doubt. It counts from an adsorbed form off the path, in which the gas lies 5.0 Å from the nearest of the surface's reacting atoms, and 0.24 eV of it in r²SCAN+rVV10 is only the rise from there to the path's start.", "r²SCAN+rVV10": 2.06, "CCSD(T) on a cluster": 2.3, "HSE06-D3(BJ)": 2.2, "rev-vdW-DF2": 1.93, "RPBE": 2.13, "ωB97M-V on a cluster": 2.16}], "agreement": {"margin": 0.03, "all methods but CCSD(T) on a cluster and RPBE and ωB97M-V on a cluster": {"on_each_member's_sign": {"agree": 3, "disagree": 0}, "on_each_pair's_order": {"agree": 3, "disagree": 0}}, "all methods": {"on_each_member's_sign": {"agree": 3, "disagree": 0}, "on_each_pair's_order": {"agree": 3, "disagree": 0}}, "HSE06-D3(BJ) against r²SCAN+rVV10": {"on_each_member's_sign": {"agree": 3, "disagree": 0}, "on_each_pair's_order": {"agree": 3, "disagree": 0}, "mean_difference": 0.147, "mean_absolute_difference_as_percent_of_the_mean_size": 9.0, "mean_absolute_difference_in_changes_between_members_as_percent_of_their_mean_size": 4.5}, "rev-vdW-DF2 against r²SCAN+rVV10": {"on_each_member's_sign": {"agree": 3, "disagree": 0}, "on_each_pair's_order": {"agree": 3, "disagree": 0}, "mean_difference": -0.12, "mean_absolute_difference_as_percent_of_the_mean_size": 7.4, "mean_absolute_difference_in_changes_between_members_as_percent_of_their_mean_size": 5.6}, "RPBE against r²SCAN+rVV10": {"on_each_member's_sign": {"agree": 3, "disagree": 0}, "on_each_pair's_order": {"agree": 3, "disagree": 0}, "mean_difference": 0.0233, "mean_absolute_difference_as_percent_of_the_mean_size": 2.7, "mean_absolute_difference_in_changes_between_members_as_percent_of_their_mean_size": 11.2}, "CCSD(T) on a cluster against r²SCAN+rVV10": {"on_each_member's_sign": {"agree": 2, "disagree": 0}, "on_each_pair's_order": {"agree": 1, "disagree": 0}, "mean_difference": 0.27, "mean_absolute_difference_as_percent_of_the_mean_size": 16.7, "mean_absolute_difference_in_changes_between_members_as_percent_of_their_mean_size": 6.7}, "ωB97M-V on a cluster against r²SCAN+rVV10": {"on_each_member's_sign": {"agree": 2, "disagree": 0}, "on_each_pair's_order": {"agree": 1, "disagree": 0}, "mean_difference": 0.13, "mean_absolute_difference_as_percent_of_the_mean_size": 8.0, "mean_absolute_difference_in_changes_between_members_as_percent_of_their_mean_size": 6.7}}}, {"quantity": "the largest rise on the whole way from the reactants to the products, any desorption included, in eV", "methods_and_checks": ["Plane-wave PAW DFT on slabs in VASP 6.6.1, with no zero-point terms. A learned potential proposed the structures, r²SCAN+rVV10 converged them, and any other method is a single point on those. Where 17 saddles from the same search were set against experiments, mostly for small molecules on silicon and metals, r²SCAN+rVV10's energy from the gas was off by 0.38 eV on average (70% of their mean size), and too low in 16. Against seven measured activation energies of eliminations from silanes, halodisilanes and germanes in the gas, r²SCAN+rVV10 with zero-point terms was off by 0.18 eV on average (8%), and missed our mark on the changes between like reactions (0.28 eV off, or about 100% of their mean size). On those molecules ωB97M-V (7%) and CCSD(T) (5%) met our marks. The highest step of one atom's removal didn't predict the measured activation energies of eight whole etches of Si and SiO₂, and missed our mark. Three of those, all by halogens or their atoms, had a stage for which no path to a stable product was found, and the other five were off by 0.8 eV on average (about 80%). These checks, and any counts of repeated searches, are from calculations in our DFT code, another code. The quickest 26 of 28 steps that were searched afresh in both codes had the same sort of outcome, though in one a search found only a part of the path. Their r²SCAN+rVV10 barriers and other energies differed by a mean 0.018 eV (under 2%), and by at most 0.05 eV but for two reaction energies (0.13 and 0.28 eV), whose searches probably found different products. The other 2 weren't compared. RPBE has no dispersion term, so can put a state that dispersion binds, as it does a large adsorbed molecule, far too high. The methods' agreement is therefore also counted without it. A value “on a cluster” is a hybrid's on the slab, corrected to the named method on a cluster that is cut from it, and so isn't independent of that hybrid's."], "members": [{"member": "Ge(100)-(2×1), with one SH and one H on each dimer, and every SH on the same side of the row; site 2; (*Ge)₂(*GeH)Ge(SH); bond to SH", "r²SCAN+rVV10": 1.17, "CCSD(T) on a cluster": 1.47, "HSE06-D3(BJ)": 1.34, "rev-vdW-DF2": 1.03, "RPBE": 1.2, "ωB97M-V on a cluster": 1.33}, {"member": "α-cristobalite SiO₂(101) with 4.9 single silanols per nm²; site 1; (*O)₃Si(SH); bond to SH", "r²SCAN+rVV10": 1.66, "HSE06-D3(BJ)": 1.79, "rev-vdW-DF2": 1.57, "RPBE": 1.63}, {"member": "β-Si₃N₄(0001) with 6.0 NH₂ and 6.0 NH per nm²; site 1; (*N)₂(*NH)Si(SH); bond to SH", "note": "Its own record lists a doubt. It counts from an adsorbed form off the path, in which the gas lies 5.0 Å from the nearest of the surface's reacting atoms, and 0.24 eV of it in r²SCAN+rVV10 is only the rise from there to the path's start.", "r²SCAN+rVV10": 2.06, "CCSD(T) on a cluster": 2.3, "HSE06-D3(BJ)": 2.2, "rev-vdW-DF2": 1.93, "RPBE": 2.13, "ωB97M-V on a cluster": 2.16}], "agreement": {"margin": 0.03, "all methods but CCSD(T) on a cluster and RPBE and ωB97M-V on a cluster": {"on_each_member's_sign": {"agree": 3, "disagree": 0}, "on_each_pair's_order": {"agree": 3, "disagree": 0}}, "all methods": {"on_each_member's_sign": {"agree": 3, "disagree": 0}, "on_each_pair's_order": {"agree": 3, "disagree": 0}}, "HSE06-D3(BJ) against r²SCAN+rVV10": {"on_each_member's_sign": {"agree": 3, "disagree": 0}, "on_each_pair's_order": {"agree": 3, "disagree": 0}, "mean_difference": 0.147, "mean_absolute_difference_as_percent_of_the_mean_size": 9.0, "mean_absolute_difference_in_changes_between_members_as_percent_of_their_mean_size": 4.5}, "rev-vdW-DF2 against r²SCAN+rVV10": {"on_each_member's_sign": {"agree": 3, "disagree": 0}, "on_each_pair's_order": {"agree": 3, "disagree": 0}, "mean_difference": -0.12, "mean_absolute_difference_as_percent_of_the_mean_size": 7.4, "mean_absolute_difference_in_changes_between_members_as_percent_of_their_mean_size": 5.6}, "RPBE against r²SCAN+rVV10": {"on_each_member's_sign": {"agree": 3, "disagree": 0}, "on_each_pair's_order": {"agree": 3, "disagree": 0}, "mean_difference": 0.0233, "mean_absolute_difference_as_percent_of_the_mean_size": 2.7, "mean_absolute_difference_in_changes_between_members_as_percent_of_their_mean_size": 11.2}, "CCSD(T) on a cluster against r²SCAN+rVV10": {"on_each_member's_sign": {"agree": 2, "disagree": 0}, "on_each_pair's_order": {"agree": 1, "disagree": 0}, "mean_difference": 0.27, "mean_absolute_difference_as_percent_of_the_mean_size": 16.7, "mean_absolute_difference_in_changes_between_members_as_percent_of_their_mean_size": 6.7}, "ωB97M-V on a cluster against r²SCAN+rVV10": {"on_each_member's_sign": {"agree": 2, "disagree": 0}, "on_each_pair's_order": {"agree": 1, "disagree": 0}, "mean_difference": 0.13, "mean_absolute_difference_as_percent_of_the_mean_size": 8.0, "mean_absolute_difference_in_changes_between_members_as_percent_of_their_mean_size": 6.7}}}, {"quantity": "the saddle's energy from the gas, in eV", "methods_and_checks": ["Plane-wave PAW DFT on slabs in VASP 6.6.1, with no zero-point terms. A learned potential proposed the structures, r²SCAN+rVV10 converged them, and any other method is a single point on those. Where 17 saddles from the same search were set against experiments, mostly for small molecules on silicon and metals, r²SCAN+rVV10's energy from the gas was off by 0.38 eV on average (70% of their mean size), and too low in 16. Against seven measured activation energies of eliminations from silanes, halodisilanes and germanes in the gas, r²SCAN+rVV10 with zero-point terms was off by 0.18 eV on average (8%), and missed our mark on the changes between like reactions (0.28 eV off, or about 100% of their mean size). On those molecules ωB97M-V (7%) and CCSD(T) (5%) met our marks. The highest step of one atom's removal didn't predict the measured activation energies of eight whole etches of Si and SiO₂, and missed our mark. Three of those, all by halogens or their atoms, had a stage for which no path to a stable product was found, and the other five were off by 0.8 eV on average (about 80%). These checks, and any counts of repeated searches, are from calculations in our DFT code, another code. The quickest 26 of 28 steps that were searched afresh in both codes had the same sort of outcome, though in one a search found only a part of the path. Their r²SCAN+rVV10 barriers and other energies differed by a mean 0.018 eV (under 2%), and by at most 0.05 eV but for two reaction energies (0.13 and 0.28 eV), whose searches probably found different products. The other 2 weren't compared. RPBE has no dispersion term, so can put a state that dispersion binds, as it does a large adsorbed molecule, far too high. The methods' agreement is therefore also counted without it. A value “on a cluster” is a hybrid's on the slab, corrected to the named method on a cluster that is cut from it, and so isn't independent of that hybrid's."], "members": [{"member": "Ge(100)-(2×1), with one SH and one H on each dimer, and every SH on the same side of the row; site 2; (*Ge)₂(*GeH)Ge(SH); bond to SH", "r²SCAN+rVV10": 0.66, "CCSD(T) on a cluster": 1.11, "HSE06-D3(BJ)": 0.9, "rev-vdW-DF2": 0.58, "RPBE": 1.03, "ωB97M-V on a cluster": 0.92}, {"member": "α-cristobalite SiO₂(101) with 4.9 single silanols per nm²; site 1; (*O)₃Si(SH); bond to SH", "r²SCAN+rVV10": 0.89, "CCSD(T) on a cluster": 1.26, "HSE06-D3(BJ)": 1.07, "rev-vdW-DF2": 0.87, "RPBE": 1.19, "ωB97M-V on a cluster": 1.11}, {"member": "β-Si₃N₄(0001) with 6.0 NH₂ and 6.0 NH per nm²; site 1; (*N)₂(*NH)Si(SH); bond to SH", "note": "Its own record lists a doubt.", "r²SCAN+rVV10": 1.31, "CCSD(T) on a cluster": 1.63, "HSE06-D3(BJ)": 1.52, "rev-vdW-DF2": 1.24, "RPBE": 1.73, "ωB97M-V on a cluster": 1.47}], "agreement": {"margin": 0.03, "all methods but CCSD(T) on a cluster and RPBE and ωB97M-V on a cluster": {"on_each_member's_sign": {"agree": 3, "disagree": 0}, "on_each_pair's_order": {"agree": 3, "disagree": 0}}, "all methods": {"on_each_member's_sign": {"agree": 3, "disagree": 0}, "on_each_pair's_order": {"agree": 3, "disagree": 0}}, "HSE06-D3(BJ) against r²SCAN+rVV10": {"on_each_member's_sign": {"agree": 3, "disagree": 0}, "on_each_pair's_order": {"agree": 3, "disagree": 0}, "mean_difference": 0.21, "mean_absolute_difference_as_percent_of_the_mean_size": 22.0, "mean_absolute_difference_in_changes_between_members_as_percent_of_their_mean_size": 9.2}, "rev-vdW-DF2 against r²SCAN+rVV10": {"on_each_member's_sign": {"agree": 3, "disagree": 0}, "on_each_pair's_order": {"agree": 3, "disagree": 0}, "mean_difference": -0.0567, "mean_absolute_difference_as_percent_of_the_mean_size": 5.9, "mean_absolute_difference_in_changes_between_members_as_percent_of_their_mean_size": 9.2}, "CCSD(T) on a cluster against r²SCAN+rVV10": {"on_each_member's_sign": {"agree": 3, "disagree": 0}, "on_each_pair's_order": {"agree": 3, "disagree": 0}, "mean_difference": 0.38, "mean_absolute_difference_as_percent_of_the_mean_size": 39.9, "mean_absolute_difference_in_changes_between_members_as_percent_of_their_mean_size": 20.0}, "RPBE against r²SCAN+rVV10": {"on_each_member's_sign": {"agree": 3, "disagree": 0}, "on_each_pair's_order": {"agree": 3, "disagree": 0}, "mean_difference": 0.363, "mean_absolute_difference_as_percent_of_the_mean_size": 38.1, "mean_absolute_difference_in_changes_between_members_as_percent_of_their_mean_size": 18.5}, "ωB97M-V on a cluster against r²SCAN+rVV10": {"on_each_member's_sign": {"agree": 3, "disagree": 0}, "on_each_pair's_order": {"agree": 3, "disagree": 0}, "mean_difference": 0.213, "mean_absolute_difference_as_percent_of_the_mean_size": 22.4, "mean_absolute_difference_in_changes_between_members_as_percent_of_their_mean_size": 15.4}}}, {"quantity": "the adsorption energy, in eV", "methods_and_checks": ["Plane-wave PAW DFT on slabs in VASP 6.6.1, with no zero-point terms. A learned potential proposed the structures, r²SCAN+rVV10 converged them, and any other method is a single point on those. Where 17 saddles from the same search were set against experiments, mostly for small molecules on silicon and metals, r²SCAN+rVV10's energy from the gas was off by 0.38 eV on average (70% of their mean size), and too low in 16. Against seven measured activation energies of eliminations from silanes, halodisilanes and germanes in the gas, r²SCAN+rVV10 with zero-point terms was off by 0.18 eV on average (8%), and missed our mark on the changes between like reactions (0.28 eV off, or about 100% of their mean size). On those molecules ωB97M-V (7%) and CCSD(T) (5%) met our marks. The highest step of one atom's removal didn't predict the measured activation energies of eight whole etches of Si and SiO₂, and missed our mark. Three of those, all by halogens or their atoms, had a stage for which no path to a stable product was found, and the other five were off by 0.8 eV on average (about 80%). These checks, and any counts of repeated searches, are from calculations in our DFT code, another code. The quickest 26 of 28 steps that were searched afresh in both codes had the same sort of outcome, though in one a search found only a part of the path. Their r²SCAN+rVV10 barriers and other energies differed by a mean 0.018 eV (under 2%), and by at most 0.05 eV but for two reaction energies (0.13 and 0.28 eV), whose searches probably found different products. The other 2 weren't compared. RPBE has no dispersion term, so can put a state that dispersion binds, as it does a large adsorbed molecule, far too high. The methods' agreement is therefore also counted without it. A value “on a cluster” is a hybrid's on the slab, corrected to the named method on a cluster that is cut from it, and so isn't independent of that hybrid's."], "members": [{"member": "Ge(100)-(2×1), with one SH and one H on each dimer, and every SH on the same side of the row; site 2; (*Ge)₂(*GeH)Ge(SH); bond to SH", "r²SCAN+rVV10": -0.51, "CCSD(T) on a cluster": -0.36, "HSE06-D3(BJ)": -0.44, "rev-vdW-DF2": -0.45, "RPBE": -0.17, "ωB97M-V on a cluster": -0.41}, {"member": "α-cristobalite SiO₂(101) with 4.9 single silanols per nm²; site 1; (*O)₃Si(SH); bond to SH", "r²SCAN+rVV10": -0.77, "HSE06-D3(BJ)": -0.72, "rev-vdW-DF2": -0.7, "RPBE": -0.45}, {"member": "β-Si₃N₄(0001) with 6.0 NH₂ and 6.0 NH per nm²; site 1; (*N)₂(*NH)Si(SH); bond to SH", "note": "Its own record lists a doubt.", "r²SCAN+rVV10": -0.75, "CCSD(T) on a cluster": -0.67, "HSE06-D3(BJ)": -0.68, "rev-vdW-DF2": -0.69, "RPBE": -0.4, "ωB97M-V on a cluster": -0.69}], "agreement": {"margin": 0.03, "all methods but CCSD(T) on a cluster and RPBE and ωB97M-V on a cluster": {"on_each_member's_sign": {"agree": 3, "disagree": 0}, "on_each_pair's_order": {"agree": 2, "disagree": 0, "too_close_to_tell": 1}}, "all methods": {"on_each_member's_sign": {"agree": 3, "disagree": 0}, "on_each_pair's_order": {"agree": 2, "disagree": 0, "too_close_to_tell": 1}}, "HSE06-D3(BJ) against r²SCAN+rVV10": {"on_each_member's_sign": {"agree": 3, "disagree": 0}, "on_each_pair's_order": {"agree": 2, "disagree": 0, "too_close_to_tell": 1}, "mean_difference": 0.0633, "mean_absolute_difference_as_percent_of_the_mean_size": 9.4, "mean_absolute_difference_in_changes_between_members_as_percent_of_their_mean_size": 7.7}, "rev-vdW-DF2 against r²SCAN+rVV10": {"on_each_member's_sign": {"agree": 3, "disagree": 0}, "on_each_pair's_order": {"agree": 2, "disagree": 0, "too_close_to_tell": 1}, "mean_difference": 0.0633, "mean_absolute_difference_as_percent_of_the_mean_size": 9.4, "mean_absolute_difference_in_changes_between_members_as_percent_of_their_mean_size": 3.8}, "RPBE against r²SCAN+rVV10": {"on_each_member's_sign": {"agree": 3, "disagree": 0}, "on_each_pair's_order": {"agree": 2, "disagree": 0, "too_close_to_tell": 1}, "mean_difference": 0.337, "mean_absolute_difference_as_percent_of_the_mean_size": 49.8, "mean_absolute_difference_in_changes_between_members_as_percent_of_their_mean_size": 11.5}, "CCSD(T) on a cluster against r²SCAN+rVV10": {"on_each_member's_sign": {"agree": 2, "disagree": 0}, "on_each_pair's_order": {"agree": 1, "disagree": 0}, "mean_difference": 0.115, "mean_absolute_difference_as_percent_of_the_mean_size": 18.3, "mean_absolute_difference_in_changes_between_members_as_percent_of_their_mean_size": 29.2}, "ωB97M-V on a cluster against r²SCAN+rVV10": {"on_each_member's_sign": {"agree": 2, "disagree": 0}, "on_each_pair's_order": {"agree": 1, "disagree": 0}, "mean_difference": 0.08, "mean_absolute_difference_as_percent_of_the_mean_size": 12.7, "mean_absolute_difference_in_changes_between_members_as_percent_of_their_mean_size": 16.7}}}, {"quantity": "the reaction energy, in eV", "methods_and_checks": ["Plane-wave PAW DFT on slabs in VASP 6.6.1, with no zero-point terms. A learned potential proposed the structures, r²SCAN+rVV10 converged them, and any other method is a single point on those. Where 17 saddles from the same search were set against experiments, mostly for small molecules on silicon and metals, r²SCAN+rVV10's energy from the gas was off by 0.38 eV on average (70% of their mean size), and too low in 16. Against seven measured activation energies of eliminations from silanes, halodisilanes and germanes in the gas, r²SCAN+rVV10 with zero-point terms was off by 0.18 eV on average (8%), and missed our mark on the changes between like reactions (0.28 eV off, or about 100% of their mean size). On those molecules ωB97M-V (7%) and CCSD(T) (5%) met our marks. The highest step of one atom's removal didn't predict the measured activation energies of eight whole etches of Si and SiO₂, and missed our mark. Three of those, all by halogens or their atoms, had a stage for which no path to a stable product was found, and the other five were off by 0.8 eV on average (about 80%). These checks, and any counts of repeated searches, are from calculations in our DFT code, another code. The quickest 26 of 28 steps that were searched afresh in both codes had the same sort of outcome, though in one a search found only a part of the path. Their r²SCAN+rVV10 barriers and other energies differed by a mean 0.018 eV (under 2%), and by at most 0.05 eV but for two reaction energies (0.13 and 0.28 eV), whose searches probably found different products. The other 2 weren't compared. RPBE has no dispersion term, so can put a state that dispersion binds, as it does a large adsorbed molecule, far too high. The methods' agreement is therefore also counted without it. A value “on a cluster” is a hybrid's on the slab, corrected to the named method on a cluster that is cut from it, and so isn't independent of that hybrid's."], "members": [{"member": "Ge(100)-(2×1), with one SH and one H on each dimer, and every SH on the same side of the row; site 2; (*Ge)₂(*GeH)Ge(SH); bond to SH", "r²SCAN+rVV10": 0.14, "CCSD(T) on a cluster": 0.26, "HSE06-D3(BJ)": 0.32, "rev-vdW-DF2": 0.19, "RPBE": -0.02, "ωB97M-V on a cluster": 0.19}, {"member": "α-cristobalite SiO₂(101) with 4.9 single silanols per nm²; site 1; (*O)₃Si(SH); bond to SH", "note": "It's to the lowest product found. The path's own is -0.74 eV in r²SCAN+rVV10.", "r²SCAN+rVV10": -0.84, "HSE06-D3(BJ)": -0.68, "rev-vdW-DF2": -0.72, "RPBE": -0.95}, {"member": "β-Si₃N₄(0001) with 6.0 NH₂ and 6.0 NH per nm²; site 1; (*N)₂(*NH)Si(SH); bond to SH", "note": "Its own record lists a doubt.", "r²SCAN+rVV10": -0.94, "CCSD(T) on a cluster": -0.85, "HSE06-D3(BJ)": -0.71, "rev-vdW-DF2": -0.83, "RPBE": -1.09, "ωB97M-V on a cluster": -0.84}], "agreement": {"margin": 0.03, "all methods but CCSD(T) on a cluster and RPBE and ωB97M-V on a cluster": {"on_each_member's_sign": {"agree": 3, "disagree": 0}, "on_each_pair's_order": {"agree": 2, "disagree": 0, "too_close_to_tell": 1}}, "all methods": {"on_each_member's_sign": {"agree": 2, "disagree": 0, "too_close_to_tell": 1}, "on_each_pair's_order": {"agree": 2, "disagree": 0, "too_close_to_tell": 1}}, "HSE06-D3(BJ) against r²SCAN+rVV10": {"on_each_member's_sign": {"agree": 3, "disagree": 0}, "on_each_pair's_order": {"agree": 2, "disagree": 0, "too_close_to_tell": 1}, "mean_difference": 0.19, "mean_absolute_difference_as_percent_of_the_mean_size": 29.7, "mean_absolute_difference_in_changes_between_members_as_percent_of_their_mean_size": 6.5}, "rev-vdW-DF2 against r²SCAN+rVV10": {"on_each_member's_sign": {"agree": 3, "disagree": 0}, "on_each_pair's_order": {"agree": 3, "disagree": 0}, "mean_difference": 0.0933, "mean_absolute_difference_as_percent_of_the_mean_size": 14.6, "mean_absolute_difference_in_changes_between_members_as_percent_of_their_mean_size": 6.5}, "RPBE against r²SCAN+rVV10": {"on_each_member's_sign": {"agree": 2, "disagree": 0, "too_close_to_tell": 1}, "on_each_pair's_order": {"agree": 3, "disagree": 0}, "mean_difference": -0.14, "mean_absolute_difference_as_percent_of_the_mean_size": 21.9, "mean_absolute_difference_in_changes_between_members_as_percent_of_their_mean_size": 4.6}, "CCSD(T) on a cluster against r²SCAN+rVV10": {"on_each_member's_sign": {"agree": 2, "disagree": 0}, "on_each_pair's_order": {"agree": 1, "disagree": 0}, "mean_difference": 0.105, "mean_absolute_difference_as_percent_of_the_mean_size": 19.4, "mean_absolute_difference_in_changes_between_members_as_percent_of_their_mean_size": 2.8}, "ωB97M-V on a cluster against r²SCAN+rVV10": {"on_each_member's_sign": {"agree": 2, "disagree": 0}, "on_each_pair's_order": {"agree": 1, "disagree": 0}, "mean_difference": 0.075, "mean_absolute_difference_as_percent_of_the_mean_size": 13.9, "mean_absolute_difference_in_changes_between_members_as_percent_of_their_mean_size": 4.6}}}]}